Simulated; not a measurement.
{"formula": "Mn2RhS4", "space_group": "Imma", "property": "relaxed structure and formation energy", "method": {"name": "r²SCAN", "program": "dft", "known_error": "On magnetic metals in our tests, it missed measured formation enthalpies by 0.08 eV per atom and volumes by 2% on average. Its competing phases and elements may have used any of our builds. Put on one zero, their energies agreed within 0.13 meV per atom in nine of ten, but about one magnetic run in fifty ended in another state."}, "notes": ["A learned potential took the relaxation's first steps, and DFT finished it. No distortion of lower symmetry was looked for, except any that an order of spins or orbitals brings, so the crystal may be unstable against one.", "The hull is built from a list of measured and predicted phases of these elements, in the same method. Most of those were relaxed by a learned potential and then loosely by DFT, which in a few left the potential's cell as it was.", "In our tests the cohesive energies of 22 transition metals missed by 0.4 eV per atom on average, and a compound carries its elements' errors in proportion.", "The states at the Fermi level are averaged over about 0.1 eV.", "A label such as Mn1 counts that element's sites, in the structure's order.", "Our list of phases has no other structure of this formula, so none was compared.", "Without a U, r²SCAN can turn an insulating sulfide or selenide with moments into a metal, as r²SCAN did GaV₄S₈ in our tests, though most such metals had no gap in HSE06 either.", "r²SCAN can give a metal moments that are too large, or that the real one lacks, and can choose the wrong order."], "structure": {"cell": {"a": 6.963, "b": 7.163, "c": 10.284}, "sites": [["Mn", "4c", 0.25, 0.25, 0.25], ["Mn", "4e", 0, 0.25, 0.6347], ["Rh", "4a", 0, 0, 0], ["S", "8h", 0, 0.0198, 0.2306], ["S", "8i", 0.228, 0.25, 0.0042]], "relaxed_in": "r²SCAN", "before_relaxation": {"source": "a guess, made by putting other elements into another crystal's structure, and relaxing or resizing it with learned potentials", "space_group": "Imma", "cell": {"a": 7.082, "b": 7.232, "c": 10.112}, "sites": [["Mn", "4c", 0.25, 0.25, 0.25], ["Mn", "4e", 0, 0.25, 0.6315], ["Rh", "4a", 0, 0, 0], ["S", "8h", 0, 0.0182, 0.2347], ["S", "8i", 0.2231, 0.25, 0.005]]}}, "values": {"formation_energy_eV_per_atom": -0.853, "energy_above_hull_meV_per_atom": 31, "cohesive_energy_eV_per_atom": 4.24, "band_gap_eV": 0.0, "states_at_fermi_level_per_eV_per_atom": 0.19, "unenhanced_sommerfeld_coefficient_mJ_per_K2_per_mol_of_atoms": 0.44, "density_g_per_cm3": 4.42, "volume_Å3_per_atom": 18.32, "magnetic_order": "antiferromagnetic", "kind_of_order_is_decided_in_this_method": true, "net_moment_μB_per_formula_unit": 0.0, "dimensions_of_bonding": 3, "is_polar": false, "nearest_neighbours_Å": {"Mn–S": 2.37, "Rh–S": 2.38}, "neighbours": {"Mn1": "6 S (4 at 2.41 and 2 at 2.53 Å) [MnS₆ octahedron, angles 83 to 97°]", "Mn2": "4 S (2 at 2.37 and 2 at 2.38 Å) [MnS₄ tetrahedron]", "Rh": "6 S (2 at 2.38 and 4 at 2.39 Å) [RhS₆ octahedron, angles 83 to 97°]", "S1": "1 Rh at 2.38 Å and 3 Mn (1 at 2.38 and 2 at 2.41 Å)", "S2": "2 Mn at 2.37 and 2.53 Å and 2 Rh at 2.39 Å"}, "shortest_distances_of_other_pairs_Å": {"Mn–Mn": 3.48, "Rh–Rh": 3.58, "Mn–Rh": 3.58}, "lowest_mixture_of_other_formulas": [{"formula": "MnS", "space_group": "F-43m", "share_of_atoms": 0.571, "formation_energy_eV_per_atom": -1.12, "structure_is_from": "the Materials Project"}, {"formula": "RhS2", "space_group": "Pnma", "share_of_atoms": 0.429, "formation_energy_eV_per_atom": -0.568, "structure_is_by_analogy": true}], "energy_above_that_mixture_meV_per_atom": 31}, "notes_on_the_results": {"notes": ["Through its 6 S, Mn1 shares edges with 2 Mn and 4 Rh, and corners with 6 Mn (Mn–S–Mn 121 to 124°). Through its 4 S, Mn2 shares corners with 6 Mn (Mn–S–Mn 121 to 124°) and 6 Rh. Through its 6 S, Rh shares edges with 4 Mn and 2 Rh, and corners with 6 Mn.", "The formation energy is relative to antiferromagnetic δ-Mn (lower in r²SCAN than its usual form), fcc Rh and orthorhombic S₈.", "The MnS in the mixture lies 45 meV per atom below its usual form, which is in space group Fm-3m (COD 9008675).", "The relaxed crystal is itself among the listed phases, one built by analogy with a form of Ni₂RhS₄.", "It has no gap, as the valence and conduction bands overlap, by at least 0.32 eV."]}, "run_times": {"relaxation_and_ground_state": ["The learned potential PET-OMat, first guess at the structure, which DFT may not use (14 atoms): 10 s on 4 vCPUs (AMD EPYC).", "r²SCAN single point (14 atoms, 48 k-points, spin-polarised): 14 s on 4 vCPUs (AMD EPYC).", "r²SCAN single point, 19 runs (spin-polarised): from 8 s (14 atoms, 200 k-points, light settings) to 35 s (14 atoms, 400 k-points) on 16 vCPUs (AMD EPYC), summing to 6.2 min.", "r²SCAN relaxation, 5 runs (spin-polarised): from 19 s (14 atoms, 144 k-points, 7 steps) to 39 s (14 atoms, 144 k-points, 6 steps) on 16 vCPUs (AMD EPYC), summing to 2.4 min.", "r²SCAN single point with band energies, 2 runs (14 atoms, 400 k-points, spin-polarised): 34 s (bands at 21 k-points) and 70 s (bands at 246 k-points) on 16 vCPUs (AMD EPYC).", "Together these used 2.8 vCPU-hours."]}}